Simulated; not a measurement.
{"formula": "MnTaO4", "space_group": "C2/m", "property": "phonon spectrum", "method": {"name": "harmonic phonons by finite displacements in r²SCAN+U", "program": "The DFT code for the forces and phonopy 4.13 for the interpolation, with our own scripts for the force constants and sums", "known_error": "In our tests of r²SCAN on magnetic insulators, mostly with a U, the highest optical frequency at Γ, without any longitudinal shift, was typically 1% from the measured one and at worst 35% (17 crystals), and the entropy, which lacks the spins' part, up to 22% too low (4)."}, "notes": ["The force constants are from frozen waves at 6 distinct wavevectors, on a superlattice that is at least 7 Å across.", "The LO–TO splitting is from Born charges and ε∞ found by perturbation theory with PBEsol+U, on the crystal as relaxed in PBEsol+U, with a U of 3.9 eV on Mn, so the longitudinal modes and the highest frequency are less sure than the rest.", "The optical frequencies at Γ are without the shift of the longitudinal modes.", "The sums over the modes are given whether or not the crystal survives to each temperature, and leave out anharmonicity, thermal expansion and the spins' part.", "An instability between the calculated wavevectors could be missed, as could a weak one to a uniform strain.", "The Debye temperature is that of a Debye spectrum with the same mean frequency, and can lie far from the usual one, which rests on the sound waves.", "The dispersion's lines are in the reciprocal axes of the conventional cell, and run from Γ up to the wave that doubles the primitive cell. A point with * is interpolated, which is least sure for the lowest branches, and can make a real mode imaginary. At ζ = 0 the longitudinal modes have their shift for that direction. On a superlattice under 10 Å across, a low mode with * can be off by half or more, as one was in our test of HfVGe. Here the interpolation may well make the lowest modes too soft.", "Wavevectors q are in the reciprocal axes of the conventional cell.", "The values leave out spin–orbit coupling.", "The remaining notes are on the crystal's structure and ground state.", "In our tests on oxides, the gap in r²SCAN with a U missed measured ones by 0.5 eV on average, and was about as often too wide as too narrow.", "r²SCAN+U can choose the wrong magnetic order, or give one to a crystal that really has none."], "caution": "Some of these results are doubtful; see the notes after them.", "structure": {"cell": {"a": 13.091, "b": 3.828, "c": 6.505, "beta": 109.33}, "sites": [["Mn", "4i", 0.1972, 0, 0.3207], ["Ta", "4i", 0.1019, 0, 0.7234], ["O", "4i", 0.05, 0, 0.3623], ["O", "4i", 0.144, 0, 0.0217], ["O", "4i", 0.251, 0, 0.6372], ["O", "4i", 0.371, 0, 0.3021]], "relaxed_in": "r²SCAN+U (U = 1.7 eV on Mn)", "starting_structure": "a calculated one from the Alexandria database"}, "values": {"has_imaginary_modes": false, "highest_frequency_cm-1": 1007, "optical_frequencies_at_gamma_cm-1": [81, 119, 133, 137, 201, 205, 215, 231, 233, 259, 264, 266, 270, 277, 291, 307, 337, 371, 377, 389, 404, 412, 474, 478, 505, 511, 525, 612, 629, 729, 740, 892, 895], "highest_longitudinal_frequency_at_gamma_cm-1": 996, "frequencies_at_zone_boundary_cm-1": {"q = (0, 0, 1/2)": [49, 54, 78, 107, 114, 140, 155, 183, 194, 218, 232, 238, 252, 256, 264, 284, 286, 289, 300, 332, 363, 390, 395, 409, 441, 466, 484, 505, 508, 597, 612, 628, 712, 761, 890, 1007], "q = (1, 0, 0)": [57, 71, 77, 95, 118, 134, 164, 188, 199, 208, 227, 232, 252, 263, 270, 282, 287, 293, 304, 334, 370, 371, 415, 439, 473, 478, 480, 505, 506, 549, 611, 632, 734, 858, 888, 907], "q = (1, 0, 1/2)": [63, 75, 103, 119, 139, 140, 143, 180, 191, 200, 208, 217, 248, 262, 275, 285, 288, 295, 318, 319, 363, 392, 405, 437, 471, 477, 480, 505, 534, 544, 611, 630, 696, 774, 910, 966], "q = (1/2, 1/2, 1/2)": [79, 112, 116, 124, 141, 142, 163, 191, 192, 229, 230, 242, 247, 277, 279, 281, 295, 338, 343, 350, 372, 383, 395, 417, 421, 444, 500, 503, 572, 582, 669, 714, 766, 776, 931, 943], "q = (1/2, 1/2, 0)": [80, 88, 100, 116, 121, 150, 156, 183, 201, 215, 230, 253, 272, 273, 278, 281, 303, 340, 350, 359, 364, 376, 393, 414, 418, 460, 497, 499, 570, 582, 674, 722, 774, 779, 921, 930]}, "dispersion_cm-1": {"(ζ, 0, 0)": {"ζ = 0": [0, 0, 0, 81, 119, 133, 137, 201, 205, 217, 231, 233, 263, 264, 270, 277, 280, 307, 319, 365, 371, 377, 389, 404, 474, 476, 478, 505, 511, 553, 612, 629, 729, 852, 895, 897], "ζ = 1/2*": [35, 42, 74, 79, 113, 136, 149, 197, 207, 214, 225, 233, 259, 264, 270, 280, 284, 300, 314, 338, 373, 375, 402, 427, 475, 475, 479, 505, 509, 551, 612, 631, 732, 855, 891, 904], "ζ = 1": [57, 71, 77, 95, 118, 134, 164, 188, 199, 208, 227, 232, 252, 263, 270, 282, 287, 293, 304, 334, 370, 371, 415, 439, 473, 478, 480, 505, 506, 549, 611, 632, 734, 858, 888, 907]}, "(0, ζ, 0)": {"ζ = 0": [0, 0, 0, 81, 119, 133, 145, 201, 205, 215, 231, 233, 259, 266, 270, 277, 291, 307, 308, 337, 371, 377, 389, 404, 412, 474, 505, 511, 525, 567, 629, 729, 740, 777, 892, 895], "ζ = 1/2*": [78, 89, 109, 112, 122, 147, 155, 186, 199, 210, 240, 241, 271, 273, 282, 289, 297, 342, 346, 362, 363, 379, 388, 413, 420, 460, 497, 499, 569, 581, 674, 722, 774, 779, 921, 930], "ζ = 1": [57, 71, 77, 95, 118, 134, 164, 188, 199, 208, 227, 232, 252, 263, 270, 282, 287, 293, 304, 334, 370, 371, 415, 439, 473, 478, 480, 505, 506, 549, 611, 632, 734, 858, 888, 907]}, "(0, 0, ζ)": {"ζ = 0": [0, 0, 0, 81, 119, 133, 137, 201, 205, 215, 231, 233, 260, 264, 270, 277, 281, 291, 307, 338, 371, 377, 404, 408, 435, 474, 478, 505, 511, 587, 612, 629, 729, 775, 895, 996], "ζ = 1/4*": [35, 36, 80, 102, 120, 127, 137, 180, 204, 224, 226, 235, 252, 263, 275, 276, 285, 286, 314, 326, 368, 384, 398, 410, 438, 470, 481, 505, 509, 592, 612, 629, 723, 767, 893, 1001], "ζ = 1/2": [49, 54, 78, 107, 114, 140, 155, 183, 194, 218, 232, 238, 252, 256, 264, 284, 286, 289, 300, 332, 363, 390, 395, 409, 441, 466, 484, 505, 508, 597, 612, 628, 712, 761, 890, 1007]}}, "density_of_states": {"bin_width_cm-1": 100, "percent_of_modes": [6, 17, 24, 17, 11, 8, 4, 7, 1, 5, 0]}, "mean_frequency_cm-1": 375, "mean_frequency_by_element_cm-1": {"Mn": 274, "Ta": 188, "O": 448}, "debye_temperature_of_the_mean_frequency_K": 720, "widest_gap_cm-1": 25, "branch_groups": [{"branches": 34, "range_cm-1": [0, 858], "kinetic_energy_percent": {"O": 65, "Mn": 18, "Ta": 18}}, {"branches": 2, "range_cm-1": [883, 1007], "kinetic_energy_percent": {"O": 97}}], "zero_point_energy_meV_per_atom": 69.8, "vibrational_free_energy_meV_per_atom": {"50 K": 70, "100 K": 68, "200 K": 60, "298 K": 44, "600 K": -41, "1000 K": -207}, "vibrational_entropy_J_per_K_mol_atoms": {"50 K": 1.2, "100 K": 4.5, "200 K": 12.2, "298 K": 18.9, "600 K": 33.7, "1000 K": 45.8}, "isochoric_heat_capacity_J_per_K_mol_atoms": {"50 K": 2.6, "100 K": 7.5, "200 K": 14.9, "298 K": 18.7, "600 K": 22.9, "1000 K": 24.2}, "isochoric_specific_heat_at_298_K_J_per_g_K": 0.374, "mean_on_site_force_constant_N_per_m": {"Mn": 297, "Ta": 576, "O": 238}, "rms_displacement_along_one_axis_at_298_K_Å": null, "rms_displacement_along_one_axis_at_0_K_Å": null, "rms_displacement_by_axis_at_298_K_Å": null}, "ground_state": {"method": "r²SCAN+U", "program": "dft", "energy_above_hull_meV_per_atom": 23, "magnetic_order": "antiferromagnetic"}, "notes_on_the_results": {"notes": ["No mode is imaginary at the wavevectors that were calculated. Between them the interpolation dips to 9i cm⁻¹ in a few modes, which is probably its own error.", "The zone's boundary is listed only where a wave doubles the cell. The softest mode there has 79% of its kinetic energy on Ta and 15% on O, and moves the atoms mostly along b.", "The displacements are unsettled and may be far off, and the sums at 50 to 200 K are less sure than the rest, since they rest on the longest waves, which the interpolation makes too soft.", "The forces are those of its calculated antiferromagnetic order at 0 K.", "The remaining notes are on the crystal's structure and ground state.", "The crystal lies 23 meV per atom above another structure of this formula, one from the Materials Project in space group P-1."]}, "run_times": {"this_property": ["r²SCAN+U single point, 97 runs (spin-polarised): from 16 s (12 atoms, 128 k-points) to 96 s (24 atoms, 64 k-points) on 16 vCPUs (Intel Xeon), summing to 76 min.", "PBEsol+U single point, 5 runs (12 atoms, spin-polarised): from 10 s (36 k-points, light settings) to 51 s (270 k-points) on 4 vCPUs (Intel Xeon), summing to 1.8 min.", "PBEsol+U search for the lowest filling of the orbitals, 2 runs (12 atoms, 16 k-points, spin-polarised, light settings): 7 to 11 s each on 4 vCPUs (Intel Xeon).", "PBEsol+U relaxation (12 atoms, 72 k-points, spin-polarised, 6 steps): 12 s on 16 vCPUs (Intel Xeon).", "PBEsol+U single point with band energies, 3 runs (12 atoms, 270 k-points, spin-polarised): from 19 s (bands at 52 k-points) to 37 s (bands at 113 k-points) on 16 vCPUs (Intel Xeon), summing to 81 s.", "PBEsol+U DFPT permittivity and Born charges with their ground state (12 atoms, 120 k-points, further k-points of its own for the field's response, spin-polarised): 52 s on 16 vCPUs (Intel Xeon).", "phonopy, phonon spectrum and thermal properties from given force constants (12 atoms): 6 s on 4 vCPUs (AMD EPYC).", "phonopy, phonon density of states from given force constants (12 atoms): 4 s on 4 vCPUs (AMD EPYC).", "phonopy, phonon dispersion from given force constants (12 atoms): 2 s on 4 vCPUs (AMD EPYC).", "Together these used 21 vCPU-hours."]}}